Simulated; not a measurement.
{"formula": "LaZnAsO", "space_group": "P4/nmm", "property": "Seebeck coefficient against doping and temperature", "of": {"carriers": "electrons"}, "method": {"name": "Boltzmann equation at a constant relaxation time, on r²SCAN's bands with spin–orbit coupling", "program": "The DFT code and BoltzTraP2 26.3.1", "known_error": "In our tests on 18 doped crystals with gaps under 1 eV in r²SCAN, it missed 76 measured coefficients by 24 μV/K in the median, and nine in ten by under 100. Our checks add no k-points between the lines that a note describes, so a value can occasionally be off by several times what they show, above all where many bands cross near an edge, as in a supercell."}, "notes": ["Each mass is that of one parabolic band with as many electrons and the same conductivity or Seebeck coefficient. Those are of the electrons alone, and count the undoped crystal's own among them.", "The values without an axis are for grains of all orientations side by side.", "While one sign of carrier conducts, the coefficient depends on how the relaxation time changes with energy, and not on its length. The second set of values has scattering in proportion to the density of states, which in doped crystals missed measurements by more, nearly always falling short, and sometimes had the wrong sign.", "The highest power factor is sought among the dopings of 10¹⁷ to 10²¹ per cm³ that give the coefficient the carriers' own sign, and leave the Fermi level within 0.5 eV of the gap.", "Doping only moves the Fermi level in the static crystal's bands, which is crude at 10²¹ per cm³. Phonon drag and polarons are left out, and whether the crystal can be so doped or so heated isn't calculated."], "caution": "Some of these results are doubtful; see the notes after them.", "values": {"net_doping_per_cm3": [1e+18, 1e+19, 1e+20, 1e+21], "seebeck_coefficient_microvolt_per_K": {"300 K": [-352, -168, -52, null], "600 K": [-446, -253, -96, null], "900 K": [-424, -307, -135, null]}, "seebeck_coefficient_with_scattering_by_density_of_states_microvolt_per_K": {"300 K": [-303, -124, -23, null], "600 K": [-389, -198, -53, null], "900 K": [-418, -247, -82, null]}, "seebeck_coefficient_by_axis_microvolt_per_K": {"a": {"300 K": [-352, -168, -53, null], "600 K": [-447, -255, -98, null], "900 K": [-425, -309, -137, null]}, "c": {"300 K": [-349, -164, -29, null], "600 K": [-429, -234, -63, null], "900 K": [-407, -274, -92, null]}}, "conductivity_over_relaxation_time_1e18_per_ohm_m_s": {"300 K": [0.11, 1.1, 9.1, null], "600 K": [0.1, 1.0, 8.7, null], "900 K": [0.11, 0.92, 8.3, null]}, "conductivity_over_relaxation_time_by_axis_1e18_per_ohm_m_s": {"a": {"300 K": [0.15, 1.5, 13, null], "600 K": [0.14, 1.4, 12, null], "900 K": [0.16, 1.3, 12, null]}, "c": {"300 K": [0.023, 0.23, 1.5, null], "600 K": [0.02, 0.19, 1.3, null], "900 K": [0.02, 0.16, 1.2, null]}}, "undoped_seebeck_coefficient_microvolt_per_K": {"600 K": -266, "900 K": -177}, "undoped_seebeck_coefficient_with_scattering_by_density_of_states_microvolt_per_K": {"600 K": -594, "900 K": -427}, "undoped_seebeck_coefficient_by_axis_microvolt_per_K": {"a": {"600 K": -263, "900 K": -174}, "c": {"600 K": -300, "900 K": -215}}, "undoped_conductivity_over_relaxation_time_1e18_per_ohm_m_s": {"600 K": 0.0022, "900 K": 0.054}, "undoped_conductivity_over_relaxation_time_by_axis_1e18_per_ohm_m_s": {"a": {"600 K": 0.0031, "900 K": 0.076}, "c": {"600 K": 0.00043, "900 K": 0.009}}, "undoped_carriers_of_each_sign_per_cm3": {"600 K": 1.5e+16, "900 K": 4e+17}, "fermi_level_above_the_conduction_band_bottom_eV": {"300 K": [-0.04, 0.04, 0.21, null], "600 K": [-0.14, -0.01, 0.19, null], "900 K": [-0.25, -0.07, 0.17, null]}, "conductivity_mass_in_electron_masses": {"300 K": [0.26, 0.26, 0.31, null], "600 K": [0.28, 0.28, 0.32, null], "900 K": [0.3, 0.31, 0.34, null]}, "seebeck_mass_in_electron_masses": {"300 K": [0.33, 0.33, 0.38, null], "600 K": [0.35, 0.35, 0.37, null], "900 K": [0.36, 0.36, 0.38, null]}, "highest_power_factor_over_relaxation_time_1e10_W_per_m_K2_s": {"300 K": 3.1, "600 K": 8.7, "900 K": 15}, "doping_at_that_power_factor_per_cm3": {"300 K": 2e+19, "600 K": 5e+19, "900 K": 9e+19}, "seebeck_coefficient_at_that_power_factor_microvolt_per_K": {"300 K": -129, "600 K": -136, "900 K": -144}, "gap_of_these_bands_eV": 0.78}, "structure": {"origin_choice": 2, "cell": {"a": 4.09, "c": 9.109}, "sites": [["La", "2c", 0.25, 0.25, 0.3662], ["Zn", "2a", 0.75, 0.25, 0], ["As", "2c", 0.25, 0.25, 0.8314], ["O", "2b", 0.75, 0.25, 0.5]], "relaxed_in": "r²SCAN", "starting_structure": "a calculated one from the Materials Project"}, "ground_state": {"method": "r²SCAN", "program": "dft", "energy_above_hull_meV_per_atom": 0, "magnetic_order": "none"}, "notes_on_the_results": {"notes": ["The undoped crystal's own electrons and holes change the coefficient by 10 μV/K or more up to 10¹⁸ per cm³ at 900 K, and the second set's often at heavier doping and lower temperature too. Those values hang on the gap, and on giving electrons and holes the same relaxation time. r²SCAN usually makes a gap too narrow. HSE06 gives these bands a gap of 1.21 eV.", "The bands have a gap of 0.78 eV, against a gap of 0.88 eV without spin–orbit coupling. r²SCAN puts empty f bands too low and filled ones too high, so these results would be unreliable if the narrow f bands of La lay near a band edge, which this calculation doesn't tell.", "Within 0.3 eV of their bottom, the conduction bands have minima at Γ (one valley).", "The sums count the calculated bands' states within 1.2 eV of the band edges, with BoltzTraP2's limit on the Fermi function's argument (fd._FD_XMAX) set to 60. For the second set, our script finds the mean squared velocity at each energy in bins of 0.005 meV, on up to eight randomly shifted k-meshes.", "BoltzTraP2 interpolated the bands from 516 k-points that symmetry leaves distinct, and misses further points near the edges by about 1 meV. The crystal's lattice planes lie up to 9.1 Å apart, so each k-point near a band edge was put on a line of 16 across the zone, at right angles to those planes. As a check, the sums were repeated with lines of half as many, and with a Fourier series that is smoother from one line to the next, each time with other random shifts. That changes the given tables of Seebeck coefficients and conductivities by 1% or less, with a coefficient's size taken as at least 86 μV/K and at most 500.", "The undoped values hang on the gap, and the coefficient above all on the assumption that electrons and holes have the same relaxation time. At 600 K they hold only for a perfect crystal, since a real one's defects can outnumber so few carriers. At 300 K so few carriers cross the gap that they aren't given.", "A null Seebeck coefficient at one doping is where the Fermi level would lie over 0.5 eV beyond the gap, which wasn't calculated.", "The remaining notes are on the crystal's structure and ground state.", "At its size, the gap in r²SCAN is typically 20 to 40% too narrow, by our tests, and can be under half the real one."]}, "run_times": {"this_property": ["r²SCAN+SOC single point with band energies, 3 runs (8 atoms, 128 k-points): from 10 s (bands at 40 k-points) to 20 s (bands at 98 k-points) on 16 vCPUs (AMD EPYC), summing to 46 s.", "r²SCAN+SOC single point with band energies, 2 runs (8 atoms, 128 k-points, bands at 166 k-points): 2.6 to 3.0 min each on 4 vCPUs (Intel Xeon).", "BoltzTraP2, band interpolation and Boltzmann transport, 3 runs (8 atoms, 6 bands): from 9 s to 11 s (both of those: 516 irreducible k-points) on 4 vCPUs (AMD EPYC), summing to 30 s.", "BoltzTraP2, band interpolation and search for valleys (8 atoms, 6 bands, 190 irreducible k-points): 2 s on 4 vCPUs (Intel Xeon).", "Together these used 37 vCPU-minutes."]}}